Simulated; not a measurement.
{"formula": "Mg2ZnGa3", "space_group": "Fmmm", "property": "relaxed structure and formation energy", "method": {"name": "r²SCAN", "program": "our DFT code", "known_error": "On alloys and other crystals with few anions or none in our tests, it missed measured formation enthalpies by 0.05 eV per atom and volumes by 1.5% on average. Its competing phases and elements may have used any of our builds. Put on one zero, their energies agreed within 0.13 meV per atom in nine of ten, but about one magnetic run in fifty ended in another state."}, "notes": ["The hull is built from a list of measured and predicted phases of these elements, in the same method. Most of those were relaxed by a learned potential and then loosely by DFT, which in a few left the potential's cell as it was.", "The states at the Fermi level are averaged over about 0.1 eV.", "A label such as Mg1 counts that element's sites, in the structure's order.", "The formation energy is relative to hcp Mg, hcp Zn and α-Ga."], "values": {"formation_energy_eV_per_atom": -0.097, "energy_above_hull_meV_per_atom": 57, "cohesive_energy_eV_per_atom": 2.33, "band_gap_eV": 0.0, "states_at_fermi_level_per_eV_per_atom": 0.29, "unenhanced_sommerfeld_coefficient_mJ_per_K2_per_mol_of_atoms": 0.68, "density_g_per_cm3": 4.99, "volume_Å3_per_atom": 17.92, "magnetic_order": "none", "dimensions_of_bonding": 3, "is_polar": false, "nearest_neighbours_Å": {"Zn–Ga": 2.48, "Mg–Ga": 2.98}, "neighbours": {"Mg1": "8 Ga (4 at 2.98 and 4 at 3.00 Å), 4 Zn at 2.99 Å and 2 Mg at 3.32 Å", "Mg2": "10 Ga (4 at 2.98, 4 at 3.01 and 2 at 3.04 Å), 2 Zn at 3.00 Å and 2 Mg at 3.30 and 3.35 Å", "Zn": "3 Ga at 2.48 Å and 6 Mg (4 at 2.99 and 2 at 3.00 Å)", "Ga1": "1 Zn at 2.48 Å, 2 Ga at 2.51 Å and 6 Mg (4 at 2.98 and 2 at 3.04 Å)", "Ga2": "1 Zn at 2.48 Å, 2 Ga at 2.51 and 2.52 Å and 6 Mg (2 at 2.98, 2 at 3.00 and 2 at 3.01 Å)"}, "lowest_mixture_of_other_formulas": [{"formula": "MgGa2", "space_group": "P6_3/mmc", "share_of_atoms": 0.75, "formation_energy_eV_per_atom": -0.149, "structure_is_from": "the Materials Project"}, {"formula": "MgZn2", "space_group": "P6_3/mmc", "share_of_atoms": 0.25, "formation_energy_eV_per_atom": -0.165, "structure_is_from": "the Materials Project"}], "energy_above_that_mixture_meV_per_atom": 57}, "structure": {"cell": {"a": 6.643, "b": 8.604, "c": 15.047}, "sites": [["Mg", "8f", 0.25, 0.25, 0.25], ["Mg", "8g", 0.2481, 0, 0], ["Zn", "8i", 0, 0, 0.1667], ["Ga", "8i", 0, 0, 0.3313], ["Ga", "16m", 0, 0.2492, 0.0838]], "relaxed_in": "r²SCAN", "before_relaxation": {"source": "a calculated one from the Alexandria database", "space_group": "Fmmm", "cell": {"a": 6.216, "b": 9.097, "c": 15.647}, "sites": [["Mg", "8f", 0.25, 0.25, 0.25], ["Mg", "8g", 0.2504, 0, 0], ["Zn", "8i", 0, 0, 0.1672], ["Ga", "8i", 0, 0, 0.3331], ["Ga", "16m", 0, 0.2468, 0.0843]]}}, "repeats": [{"of": "relaxation and ground state", "report": ["VASP relaxed Mg₂ZnGa₃ again in r²SCAN, from our DFT code's structure but with its own starting spins, with VASP's own PAW files and energies of the elements. Our DFT code's values are in brackets.", "It has space group Fmmm, with a = 6.700 Å (6.643 Å), b = 8.592 Å (8.604 Å), c = 14.950 Å (15.047 Å), and no atom shifted by more than 0.006 Å within the cell.", "Formation energy: −0.098 eV per atom (−0.097).", "Volume: 17.93 Å³ per atom (17.92).", "Gap: 0.00 eV (0.00)."], "run_times": {"this_calculation": ["The learned potential PET-OMat, finite-difference Hessian to precondition DFT's relaxation, 2 runs (12 atoms): 10 to 13 s each on 4 vCPUs."]}}], "notes_on_the_results": {"notes": ["DFT reaches this structure both by itself and after a learned potential has taken the relaxation's first steps. No distortion of lower symmetry was looked for, except any that an order of spins or orbitals brings, so the crystal may be unstable against one.", "Another structure of this formula, one built by analogy with a form of Ca₂ZnGa₃, in space group Cm, lies 15 meV per atom below the crystal. That structure has a formation energy of −0.111 eV per atom and 18.0 Å³ per atom, and is listed with 6 atoms in its primitive cell. On its own mesh of k-points, that structure's gap is zero in r²SCAN.", "No moments survive from a start with parallel spins."]}, "run_times": {"relaxation_and_ground_state": ["The learned potential PET-MAD, first guess at the structure, which DFT may not use (12 atoms): 13 s on 4 vCPUs (AMD EPYC).", "Our DFT code, r²SCAN single point, 6 runs (12 atoms): from 12 s (189 k-points, light settings) to 25 s (189 k-points, spin-polarised, light settings) on 4 vCPUs (AMD EPYC), summing to 1.7 min.", "Our DFT code, r²SCAN single point, 2 runs (12 atoms, 504 k-points): 8 to 9 s each on 16 vCPUs (AMD EPYC).", "Our DFT code, r²SCAN relaxation, 4 runs (12 atoms): from 10 s (189 k-points, 6 steps) to 33 s (504 k-points, 9 steps) on 16 vCPUs (AMD EPYC), summing to 77 s.", "Our DFT code, r²SCAN relaxation (12 atoms, 75 k-points, 7 steps): 15 s on 4 vCPUs (AMD EPYC).", "Our DFT code, r²SCAN single point with band energies (12 atoms, 245 k-points, bands at 183 k-points): 13 s on 16 vCPUs (AMD EPYC).", "Together these used 37 vCPU-minutes."]}}